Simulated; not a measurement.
{"formula": "Ba2(HF)3(AsF6)(BF4)2F", "space_group": "P6_3/mmc", "property": "refractive index and optical absorption", "method": {"name": "r²SCAN by independent particles, moved to HSE06's gap, without excitons, local fields, phonons or spin–orbit coupling", "program": "dft", "known_error": "In our tests on 54 crystals with direct gaps over 1.2 eV, it missed the refractive index measured below the gap by 3% on average, while Abbe numbers were about a quarter too high, and absorption near the edge was often only half the measured."}, "notes": ["The onsets rest on HSE06's gap, which is too narrow in such halides, and leave out excitons, which lower a real edge and so take back part of that error. In our tests on five, that gap lay from 1.5 eV under the measured edge of absorption to 0.3 above it.", "The remaining notes are on the crystal's structure and ground state.", "The gap of a halide in r²SCAN is typically 25 to 35% too narrow, by our tests."], "values": {"refractive_index_at_long_wavelengths": 1.37, "electronic_permittivity": 1.88, "refractive_index_at_589_nm": 1.38, "refractive_index_at_589_nm_by_polarisation": {"across c": 1.38, "along c": 1.37}, "birefringence_at_long_wavelengths": 0.01, "birefringence_at_589_nm": 0.011, "abbe_number": 120, "onset_of_direct_absorption_at_1_per_μm_eV": 8.89, "onset_above_band_gap_eV": 0.63, "onset_of_direct_absorption_at_10_per_μm_eV": 9.21, "direct_absorption_at_589_nm_per_μm": 0, "efficiency_of_an_ideal_solar_cell_0.5_μm_thick_by_direct_absorption_percent": 0.0}, "structure": {"cell": {"a": 6.92, "c": 17.444}, "sites": [["Ba", "4f", "1/3", "2/3", 0.1236], ["B", "4f", "1/3", "2/3", 0.6105], ["As", "2a", 0, 0, 0], ["H", "6h", 0.1124, 0.2248, 0.25], ["F", "2b", 0, 0, 0.25], ["F", "4f", "1/3", "2/3", 0.5296], ["F", "6h", 0.1959, 0.3918, 0.25], ["F", "12k", 0.1182, 0.2364, 0.0577], ["F", "12k", 0.4435, 0.887, 0.6367]], "relaxed_in": "r²SCAN", "starting_structure": "a calculated one from the Materials Project"}, "ground_state": {"method": "r²SCAN", "program": "dft", "energy_above_hull_meV_per_atom": 0, "magnetic_order": "none"}, "notes_on_the_results": {"notes": ["Every transition is moved up by 1.63 eV, which makes the least direct gap 8.27 eV, as in HSE06. That is also its band gap.", "The transition across r²SCAN's least direct gap, at Γ, is forbidden or nearly so: its Kane energy 2|p|²/m is under 0.01 eV. The first transition at that point whose mean Kane energy is 1 eV or more lies 0.94 eV higher.", "Direct absorption that is under 1 per μm, but can still matter in a thick piece, begins at the least direct gap of 8.27 eV.", "Some polarisation reaches 1 per μm at 8.88 eV, and at 9.16 eV all of them do, a spread of 0.29 eV. By axis, it is first reached at 9.06 eV across c and 8.88 eV along c. In between, the strongest absorption falls back to 0.38 per μm, at 9.00 eV.", "Up to 15 eV, the mean ε₂, smoothed by 0.1 eV, has peaks of 0.51 at 9.3 eV, 0.67 at 10.1 eV and 3.7 at 13.4 eV."]}, "run_times": {"this_property": ["HSE06 single point with band energies (52 atoms, 18 k-points, bands at 2 k-points): 48 s on 32 vCPUs (AMD EPYC).", "r²SCAN single point with independent-particle optics (52 atoms, 32 k-points, 366 bands, k·p interpolation between the k-points): 3.7 min on 4 vCPUs (AMD EPYC).", "r²SCAN single point with independent-particle optics (52 atoms, 32 k-points, 1 k-point for the optics, 135 empty bands): 30 s on 16 vCPUs (AMD EPYC).", "Together these used 48 vCPU-minutes."]}}